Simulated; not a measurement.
{"formula": "Na2Pb2O3", "space_group": "C2/m", "property": "band gap", "method": {"name": "HSE06, without phonons or spin–orbit coupling, but for the values that name the coupling", "program": "dft", "known_error": "In our tests on 150 semiconductors to which it gave 1 to 4 eV, HSE06 missed the measured gap by 0.3 eV on average, and was up to about 1 eV too narrow in ionic ones."}, "notes": ["HSE06's band edges were sought on its k-mesh, at points where the ground state's bands lie at or near their edges, and where its own levels pointed to a narrower gap. So a place that symmetry doesn't fix is usually taken from those bands, and is only rough.", "The change that spin–orbit coupling makes to the gap is from HSE06 made self-consistent with it.", "Coordinates of k are in the reciprocal axes of the conventional cell."], "caution": "The crystal's structure or ground state is in some doubt; see the notes after the results.", "values": {"band_gap_eV": 2.3, "gap_type": "indirect", "valence_top_at": "near k = (0, 0.54, 0)", "conduction_bottom_at": "zone-boundary point k = (0.5, 0.5, −0.5)", "least_direct_gap_eV": 2.72, "least_direct_gap_at": "near k = (0.03, 0.49, 0)", "band_gap_with_spin_orbit_eV": 2.27, "least_direct_gap_with_spin_orbit_eV": 2.74}, "structure": {"cell": {"a": 11.177, "b": 3.313, "c": 6.695, "beta": 99.2}, "sites": [["Na", "4i", 0.3652, 0, 0.1106], ["Pb", "4i", 0.1176, 0, 0.3071], ["O", "2a", 0, 0, 0], ["O", "4i", 0.2664, 0, 0.7766]], "relaxed_in": "r²SCAN+rVV10", "starting_structure": "a calculated one from the Alexandria database"}, "ground_state": {"method": "r²SCAN+rVV10", "program": "dft", "energy_above_hull_meV_per_atom": 39, "band_gap_eV": 1.87, "band_gap_with_spin_orbit_eV": 1.83, "magnetic_order": "none"}, "notes_on_the_results": {"notes": ["The remaining notes are on the crystal's structure and ground state.", "The crystal lies 39 meV per atom above another structure of this formula, one from our own calculations in space group C2/c."]}, "run_times": {"this_property": ["HSE06 single point with band energies, 2 runs (7 atoms): 9 s (80 k-points, bands at 4 k-points) and 14 s (30 k-points, bands at 3 k-points) on 16 vCPUs (Intel Xeon).", "HSE06+SOC single point with band energies (7 atoms, 30 k-points, bands at 3 k-points): 32 s on 16 vCPUs (Intel Xeon).", "Together these used 15 vCPU-minutes."]}}